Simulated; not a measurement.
{"defect": "a dangling bond on Si, backed by two Si and one O", "passivant": "H", "place": "0.6 Å into the Si from interface 1, the upper (001) face of Si under SiO₂", "stack": "Hf₀.₅Zr₀.₅O₂/SiO₂ on Si(001)", "series": ["H on the dangling bonds in a stack of Hf₀.₅Zr₀.₅O₂/SiO₂ on Si(001)", "H, at the dangling bond that H102 leaves in a stack of HfO₂/SiO₂ on Si(001), and in stacks of the same bonding, by the high-κ layer's share of Zr"], "model": "The clean cell has 289 atoms and is 10.9 × 10.9 Å in the plane. It repeats 16 Å of Si, 6 Å of amorphous SiO₂, 10 Å of amorphous Hf₀.₅Zr₀.₅O₂ and 6 Å of amorphous SiO₂, with no vacuum. The cell is a periodic stack of 16 Å of Si(001), at its own r²SCAN lattice in the plane, and 10 Å of amorphous Hf₀.₅Zr₀.₅O₂, of about 7.5 g/cm³, with 6 Å of amorphous SiO₂ between them on each side. The channel's two faces have 24 Si–O and 4 Si–H bonds, and 2 Si–Si between their own atoms. The film has just enough oxygen to close every shell. The learned potentials NEP89 and PET-MAD melted the film and cooled it over about 160 ps, with restraints that kept the faces' chosen bonds, the layers and a small dipole, and kept it from crystallising. It was chosen from several such quenches for a clean gap and a weak field in the channel, in r²SCAN, as HfO₂/SiO₂ on Si(001), whose elements were then changed. r²SCAN made and undid 12 defects in it, to let it settle, and relaxed its atoms and its period. A real interface has many local structures, and this is only one model.", "method": "Plane-wave PAW DFT in our DFT code, with waves that fade out about a cutoff of 510 eV and end at 561, the one k-point (¼, ¼, ¼) and 0.01 eV of Gaussian smearing. The meta-GGA r²SCAN and the screened hybrid HSE06 each relaxed all the atoms, at a fixed lattice. The learned potential PET-MAD, which knows no charge, relaxed 12 starts of the bare defect and 13 with the passivant, and proposed their forms. Rough neutral single points, and then the relaxed states' orbitals, suggested which charges could be stable with the Fermi level between about -1.6 and 2.7 eV on HSE06's scale below. No charge past ±4 was tried, nor past ±2 in a cell that differs from the clean one only by an O atom or an added H. r²SCAN relaxed the likeliest forms, and any that were built by rule, with the charge +1, 0 or −1 when bare and 0 with the passivant. In each charge that the passivated one held, it also relaxed any new form among the lowest two that another learned potential found from those forms and 32 or more distortions. HSE06 relaxed the lowest of them, and further starts. Each charge's lowest state was then solved again with a free spin and a search for lower electronic states. A charge counts only if it stays at the defect, and its periodic images are removed by this study's own solution of Komsa and Pasquarello's model for layered dielectrics. The single points are only of the charges that HSE06 holds. So small a cell can't show a shallow level. A layer's band edges are calculated apart, in the same functional on a k-mesh, and lined up by the potential at its inner atoms. They are the bulk material's, and lack a thin layer's confinement, though a monolayer's are those of the lone sheet. A crystal's have r²SCAN's shift from spin–orbit coupling, which nothing else has, and a glass's lie in the tails of its bands. No energy has vibrations or temperature.", "known_errors": "Against 10 measured activation energies of H₂'s reaction with dangling bonds and of the H's loss, with zero-point terms, HSE06 was 0.35 eV off on average (16% of their size). That missed our marks, but beat predicting no change between like cases. The others' mean misses were: HISS 0.36 eV (17%), r²SCAN 0.39 eV (18%). At the Si and Ge of a channel, its barriers counted from H₂ in the gas were on average 0.33 eV too low (21%), and its energies to free an H atom 0.48 eV too high (18%). Some of the measured barriers count from H₂ dissolved in the oxide, which could move that first error by 0.1 eV (6%) either way. Those are all in Si, SiGe, SiC or SiO₂, and no other material's, passivant's or step's energy was checked. r²SCAN's anharmonic X–H stretches were on average 2.6% from 12 measured ones, some of them on free surfaces. That failed our check, as it did no better between like cases than predicting no change. Against 10 measured levels of dangling bonds at Si and SiC under SiO₂, HSE06 was 0.58 eV off on average (28% of the gap). That failed our check, as it did no better between like cases than predicting no change. On Si its +1/0 levels were on average 0.31 eV too low (28%), and its 0/−1 levels 0.13 eV too high (12%). On SiC those of a C adatom over a second-layer C, which may not be the measured centre, were 2.01 eV too high (62%). Against 46 measured levels of main-group defects in bulk crystals, placed in the middle of such stacks' channels, HSE06 gave a value for 43, and was 0.13 eV off on average (7% of the gap). That missed our marks, but beat predicting no change between like cases. Against 24 measured levels of transition metals placed likewise, HSE06 was 0.18 eV off on average (13% of the gap). That passed our check. Against 9 measured levels in insulators, which are less surely assigned, HSE06 gave a value for 7, and was 0.54 eV off on average (8% of the insulator's calculated gap), mostly too low. That missed our marks, but beat predicting no change between like cases. Against 36 measured valence offsets at insulators, HSE06 was 0.73 eV off on average (36% of their size), mostly too low. That missed our marks, but beat predicting no change between like cases. HSE06's isotropic hyperfine couplings were a median of 22% from 9 measured ones. That missed our marks, but beat predicting no change between like cases. This stack's HSE06 barrier for holes from Si into amorphous SiO₂, as a mean over its interfaces, is 0.60 eV (13%) under the median of 4 laboratories' measurements. This stack's HSE06 barrier for electrons from the valence edge of Si into amorphous SiO₂, as a mean over its interfaces, is 0.63 eV (15%) under the median of 2 laboratories' measurements. A 4×4 k-mesh moved r²SCAN's formation energies of seven defects by up to 0.03 eV (about 1%) in a stack on Si that is 12 Å wide, and a Si vacancy's by 0.18 eV (about 5%) in one of 11 Å. The search for forms had one round unless the method says two, and it can miss a lower one, above all in a glass. After one round, a harder search put some charge over 0.1 eV lower in r²SCAN in 18 of 70 random defects, by 0.55 eV on average (19% of those formation energies) and up to 1.3. After two, a third round did so in 8 of 50 others, by 0.47 eV on average (23% of those formation energies) and up to 1.0. A state with fewer than two unpaired electrons had our DFT code's light search for lower electronic states, and its standard one lowered none of 180 such states. In 139 defects, VASP's r²SCAN levels on the same structures differed by 0.02 eV on average (0.8% of the first layer's HSE06 gap). In 73 cases drawn at random, a wider search from another seed found a passivated form over 0.1 eV lower in r²SCAN for 21, by up to 3.44 eV (74% of its binding energy). In 69 cases, VASP's r²SCAN binding energy on the same structures differed by 0.03 eV on average (0.5%).", "notes": ["The passivated site is the clean stack's own, which was built round this H.", "In each charge the search preferred forms in which the passivant stays as a cap on that atom. One with other bonds can be lower.", "The lone interstitial: In HSE06's charge +1 it brings the new bonds Si33–H290 and Si41–H290. In HSE06's charge −1 it brings the new bond Si57–H290.", "Bare: At a level outside the gap of Si, one of the two charges would in time give its carrier to those bands. It stays at the defect here, since this thin cell's gap is wider or its own atoms hold it.", "With the passivant: No other charge was run, as no form had an orbital at the defect that could take one in that range. This cell can't show a shallow level."], "conventions": "Edges, levels and orbitals count from each functional's own valence edge of Si, where that layer comes nearest to the bare defect, though a lone interstitial inside that layer counts from the edge at its own place. A built-in field makes that edge vary with depth, which moves any energy that changes the charge. A binding energy is what it takes to remove the passivant, and a reaction energy is negative where passivation gives energy off. An energy at an edge or at mid-gap has the Fermi level there in Si, and each defect in its lowest held charge. Atoms keep their numbers in the clean stack, added ones follow those, and z runs across the layers. Each near atom is at its periodic image nearest the defect, so a bond may cross the cell's edge. An IAO charge is an atom's charge in our DFT code's intrinsic atomic orbitals.", "band_edges_eV": {"HSE06": {"Si": {"valence": 0.0, "conduction": 1.13}, "amorphous SiO₂": {"valence": -3.97, "conduction": 3.51}, "amorphous Hf₀.₅Zr₀.₅O₂": {"valence": -3.11, "conduction": 2.2}}, "HISS": {"Si": {"valence": 0.0, "conduction": 1.41}, "amorphous SiO₂": {"valence": -4.46, "conduction": 4.09}, "amorphous Hf₀.₅Zr₀.₅O₂": {"valence": -3.54, "conduction": 2.57}}, "TASK": {"Si": {"valence": 0.0, "conduction": 1.0}, "amorphous SiO₂": {"valence": -3.74, "conduction": 4.75}, "amorphous Hf₀.₅Zr₀.₅O₂": {"valence": -2.84, "conduction": 2.16}}, "r²SCAN": {"Si": {"valence": 0.0, "conduction": 0.76}, "amorphous SiO₂": {"valence": -3.37, "conduction": 2.99}, "amorphous Hf₀.₅Zr₀.₅O₂": {"valence": -2.63, "conduction": 1.59}}, "G₀W₀ from HSE06, in the bulk crystal, on HSE06's scale, with no like correction to the defect's levels": {"known_error": "G₀W₀'s edges aren't shown to be better than the hybrids'. It has no vertex terms or vibrations, its gap of Si is 1.41 eV, or 26% over the 1.12 measured at room temperature, and a start from r²SCAN made seven crystals' gaps 6 to 15% narrower.", "Si": {"valence": -0.55, "conduction": 0.86}}}, "binding_energy_eV": {"against a free H atom": {"with both in charge 0": {"HSE06": 3.52, "HISS": 3.6, "r²SCAN": 3.55}, "at the valence edge": {"HSE06": 3.11, "HISS": 3.09, "r²SCAN": 3.43}, "at mid-gap": {"HSE06": 3.52, "HISS": 3.6, "r²SCAN": 3.55}, "at the conduction edge": {"HSE06": 3.52, "HISS": 3.6, "r²SCAN": 3.55}}, "against interstitial H, as found at one place 6.5 Å into the Si": {"at the valence edge, where HSE06 gives that the charge +1": {"HSE06": 1.67, "r²SCAN": 2.11}, "at mid-gap, where HSE06 gives that the charge +1": {"HSE06": 2.65, "r²SCAN": 2.61}, "at the conduction edge, where HSE06 gives that the charge −1": {"HSE06": 2.48, "r²SCAN": 2.56}}}, "reaction_energy_at_mid-gap_eV": {"exchanging atoms with H₂ molecules": {"HSE06": -1.25, "HISS": -1.33, "r²SCAN": -1.21}}, "effect on the gap of Si": {"bare, it has a deep level in the gap; with the passivant, it is neutral across the gap": ["HSE06", "HISS", "r²SCAN"]}, "lowest_held_charges_as_the_Fermi_level_rises_through_that_gap": {"bare": {"HSE06": ["+1", "0"], "HISS": ["+1", "0"], "TASK": ["+1", "0"], "r²SCAN": ["+1", "0"]}, "passivated": {"HSE06": ["0"], "HISS": ["0"], "r²SCAN": ["0"]}}, "charge_transition_levels_eV": {"bare": {"+1/0": {"HSE06": 0.41, "HISS": 0.51, "TASK": 0.18, "r²SCAN": 0.12}, "0/−1": {"HSE06": 1.35, "HISS": 1.69, "TASK": 1.28, "r²SCAN": 1.07}}, "passivated": "No deep level was found."}, "agreement_of_the_functionals": {"spread_of_the_binding_energy_at_mid-gap": "0.08 eV, or 2% of HSE06's binding energy", "all_give_the_reaction_with_the_elements_one_sign": true, "all_give_one_effect_on_the_gap": true}, "bare_at_mid-gap_in_HSE06": [{"charge": "0", "net_spin_moment_mu_B": 1, "atoms": [{"atom": "Si91", "bonds_angstrom": {"O97": 1.659, "Si81": 2.315, "Si88": 2.324}, "bond_angles_degrees": [107.5, 107.9, 112.8], "iao_charge": 0.52, "iao_charge_in_the_clean_stack": 0.67}], "largest_move_of_a_host_atom_angstrom": {"within 5 Å": 0.06, "beyond": 0.03}, "hirshfeld_spins": {"Si91": 0.55}, "hyperfine_couplings_MHz": [{"atom": "Si91", "isotope": "Si-29", "isotropic": -463.3, "principal_values": [-596.9, -398.0, -395.0]}, {"atom": "Si81", "isotope": "Si-29", "isotropic": -28.8, "principal_values": [-41.4, -23.4, -21.5]}, {"atom": "Si88", "isotope": "Si-29", "isotropic": -28.6, "principal_values": [-41.1, -23.2, -21.3]}, {"atom": "O97", "isotope": "O-17", "isotropic": -25.5, "principal_values": [-38.7, -19.2, -18.6]}], "localised_orbitals": [{"eV": 0.03, "spin": "up", "filling": 1.0, "share_on_the_near_atoms": 0.78, "largest_shares": {"Si91": 0.4, "Si81": 0.08, "Si88": 0.08}}], "included_correction_for_periodic_images_eV": 0.0}], "passivated_in_HSE06": [{"charge": "0", "net_spin_moment_mu_B": 0, "atoms": [{"atom": "Si91", "bonds_angstrom": {"H102": 1.479, "O97": 1.66, "Si81": 2.312, "Si88": 2.326}, "bond_angles_degrees": [107.3, 107.4, 108.1, 109.7, 111.2, 113.2], "iao_charge": 0.67, "iao_charge_in_the_clean_stack": 0.67}, {"atom": "H102", "bonds_angstrom": {"Si91": 1.479}, "iao_charge": -0.1, "iao_charge_in_the_clean_stack": -0.1}], "distances_across_the_defect_angstrom": {"Si91–H102": 1.48}, "largest_move_of_a_host_atom_angstrom": {"within 5 Å": 0.0, "beyond": 0.0}, "included_correction_for_periodic_images_eV": 0.0, "near_atoms_angstrom": {"Si91": [-0.39, -0.31, -0.54], "H102": [0.39, 0.31, 0.54], "O97": [-1.49, -1.41, 0.06], "Si81": [1.09, -1.45, -1.9], "Si88": [-1.6, 1.33, -1.68], "O129": [-1.28, 0.45, 2.39], "O272": [0.63, -1.49, 2.48], "Si217": [-0.82, -0.97, 3.04], "O101": [2.61, -2.16, 0.8], "Si175": [-1.53, 2.04, 2.59], "Si94": [-2.6, -2.52, -0.42], "Si90": [2.19, -2.97, -0.54], "O107": [-2.41, 2.62, 1.35], "Si119": [2.14, -2.1, 2.35], "O205": [-0.09, 2.77, 2.61], "Si96": [-3.08, 2.36, -0.14], "O103": [2.06, 3.18, 1.08], "Si80": [-2.99, -0.03, -3.03], "Si73": [-0.27, -2.84, -3.17]}}], "hydrogen's_vibrations_in_r²SCAN": {"charge": "0", "stretches_with_only_that_bond's_atoms_moving_per_cm": [{"bond": "Si91–H102", "length_angstrom": 1.48, "with_H": {"harmonic": 2223, "anharmonic_fundamental": 2152}, "with_D": {"harmonic": 1599, "anharmonic_fundamental": 1563}}], "harmonic_modes_of_its_H_with_all_other_atoms_held_per_cm": [683, 794, 2188], "their_zero_point_energy_eV": {"H": 0.227, "D": 0.161}}, "run_times": ["r²SCAN relaxation in our DFT code, 8 runs (288 to 289 atoms): 144 to 690 s each on 16 vCPUs (AMD EPYC, Intel Xeon).", "search of the defect's forms with the learned potential PET-MAD, 4 runs (288 to 290 atoms): 291 to 444 s each on 16 vCPUs (AMD EPYC, Intel Xeon).", "r²SCAN single point with a search for lower states in our DFT code, 4 runs (288 to 289 atoms): 189 to 519 s each on 32 vCPUs (AMD EPYC, Intel Xeon).", "r²SCAN rough single points on the proposed forms in our DFT code, 11 runs (288 to 290 atoms): 40 to 432 s each on 16 vCPUs (AMD EPYC, Intel Xeon, Intel Xeon Platinum 8488C).", "HSE06 relaxation in our DFT code (289 atoms): 484 s on 32 vCPUs (AMD EPYC).", "HSE06 single point with a search for lower states in our DFT code (289 atoms): 1,316 s on 32 vCPUs (AMD EPYC).", "HSE06 relaxation in our DFT code, 3 runs (288 atoms): 21 to 50 s each on one H200.", "HSE06 single point with a search for lower states in our DFT code, 3 runs (288 atoms): 61 to 78 s each on one H200.", "HISS single point with a search for lower states in our DFT code, 3 runs (288 atoms): 75 to 103 s each on one H200.", "HISS single point with a search for lower states in our DFT code (289 atoms): 1,552 s on 32 vCPUs (AMD EPYC).", "TASK single point with a search for lower states in our DFT code, 4 runs (288 to 289 atoms): 173 to 832 s each on 32 vCPUs (AMD EPYC).", "r²SCAN relaxation in our DFT code, 32 runs (289 to 290 atoms): 13 to 39 s each on one H100.", "relaxations with a learned potential, and not DFT, 7 runs (289 to 290 atoms): 7 to 10 s each on one shared H100.", "r²SCAN single point with a search for lower states in our DFT code, 4 runs (289 to 290 atoms): 19 to 28 s each on one H100.", "HSE06 relaxation in our DFT code, 5 runs (289 to 290 atoms): 23 to 47 s each on one H100.", "HSE06 single point with a search for lower states in our DFT code, 4 runs (289 to 290 atoms): 68 to 85 s each on one H100.", "HISS single point with a search for lower states in our DFT code (289 atoms): 87 s on one H100.", "r²SCAN displacements of hydrogen in our DFT code (289 atoms): 1,000 s on 16 vCPUs (Intel Xeon 6975P-C)."]}